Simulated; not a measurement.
{"property": "XPS core-level shifts at a defect", "host": "4H-SiC", "formula": "SiC", "space_group": "P6_3mc", "defect": "C on a site of Si", "symbol": "C_Si(0)", "charge": 0, "series": ["Core-level shifts of the host's atoms around native defects in 4H-SiC"], "method": "Every value is calculated by DFT, and not measured, in the plane-wave PAW program VASP 6.6.1. The cell has 160 sites, on a lattice from r²SCAN in our DFT code, with one mean-value k-point, a cutoff of 410 eV and the PAW files C and Si_GW. The start is the lowest state of this charge in an earlier search of many sites, shapes and spins, in r²SCAN and HSE06. Its relaxation is in the meta-GGA r²SCAN, as a closed shell. That state's bonds, charges and core levels are used to choose at most three atoms, within 5.5 Å of the defect. On that structure, r²SCAN, the screened hybrid HSE06 and the GGA PBEsol give each one's binding energy as the difference of two total energies (ΔSCF), without and with a whole core hole. Its electron leaves the cell, the valence electrons relax, and the atoms and the other core electrons are held. The hole has no spin, and there is no spin–orbit coupling. Such an energy holds a constant of the PAW file, so only its shift is given, from a reference in the same supercell. Our own code aligns each cell with the perfect one by its far atoms' core levels, and takes out the potential of a charged defect's images, as Kumagai and Oba's point charges (Phys. Rev. B 89, 195205) in the crystal's calculated static permittivity. Bader charges are from critic2, with the smooth valence density summed in the whole density's basins, so they can differ from all-electron ones. The warm-ups start from neutral atoms' density, which in a charged cell draws a harmless warning from VASP's mixer (BRMIX).", "definitions": "A positive shift is to a higher binding energy. It's that between two peaks of one sample, with one Fermi level, in the limit of few defects. A defect that moves the Fermi level also moves all the peaks together, which isn't counted. A charged defect's own potential is counted, with no screening by free carriers or by a nearby defect of the other sign. The initial-state part is from the Kohn–Sham core level in the ground state, and the screening part is the rest, which is negative where the electrons screen the hole better than at the reference. The final state is the one that an SCF with a closed shell reached, and there are no satellites, widths or intensities. Few atoms lie beside a dilute defect, so a shift doesn't show that its peak could be seen. A small v is a vacancy.", "lab_check": "This method missed its lab check, whose mark was a mean miss of 25%. On 36 shifts of a host's atom with one or two known bonds changed, r²SCAN's mean miss was 0.63 eV, or 56% of the measured shifts' mean size (59% in HSE06 and 52% in PBEsol). Of the 34 that were measured at 0.3 eV or more, it gave 33 the right sign and 1 almost no shift, but it gave the smaller shift of Si–H in silicon the wrong sign. All are lines of O, C, Si, Ge or As, so no metal's line was checked, and none was measured at a lone defect in a bulk crystal. They are of the same bond at a surface, at an interface or in a film, where its strain, screening and charge differ. Our shift was too large in 13 of the 14 where our defect was charged (mostly O–H), and too small in 15 of the 22 where it was neutral. On 6 shifts between two forms of a guest, mostly in heavily doped or implanted samples, r²SCAN's mean miss was 2.55 eV (89%), with every sign right. Most of that miss is from two shifts in SiO₂ between forms of opposite charge, which it made about 2.5 times too large.", "known_error": "In our tests in r²SCAN, a cell about twice as large moved 35 shifts at 16 charged defects by a mean 0.02 eV (1.5% of their mean size) and at most 0.08, and 12 shifts at 6 neutral ones by a mean 0.04 eV (6%) and at most 0.15, at a deep defect in silicon. A cutoff of 600 eV with harder PAW files for the light elements moved 20 shifts by a mean 0.01 eV (0.7%). Like atoms' core levels in the perfect cells differ by up to 0.04 eV, and mostly by under 0.01, so a shift of under 0.1 eV means little. Searching 61 defects again, with three times the random moves, found a lower state at 7 of their 183 stable charges (4%).", "notes": ["In our tests on a few gas molecules, the frozen core of this PAW file for Si made Si 2p shifts about 10% larger than all-electron ΔSCF's in PySCF with bonds to F or Cl, and about 20% with bonds to O."], "lines": [{"line": "C 1s", "atom": "C1", "which": "part of the defect itself, on no site of C's own or sharing one", "neighbours_in_r²SCAN": "4 C at 1.67 to 1.68 Å", "Bader_charge_in_r²SCAN_e": 0.09, "against": "the mean line of C's sites in the perfect crystal", "shift_eV": {"r²SCAN": 3.4, "HSE06": 3.47, "PBEsol": 3.25}, "agreement_between_methods": "The three methods agree on the sign. They span 0.22 eV, or 7% of their mean size.", "parts_in_r²SCAN_eV": {"initial_state": 3.6, "screening": -0.2}, "alignment_and_images_included_in_r²SCAN_eV": -0.07, "reference_sites_in_r²SCAN": [{"share": 0.5, "neighbours": "4 Si at 1.88 to 1.90 Å", "Bader_charge_e": -2.73, "shift_from_the_mean_eV": -0.03}, {"share": 0.5, "neighbours": "4 Si at 1.89 Å", "Bader_charge_e": -2.73, "shift_from_the_mean_eV": 0.03}]}, {"line": "Si 2p", "atom": "Si20", "which": "of the Si at and around the defect, the one with the largest initial-state shift, which is on or near a site of its own, 5.1 Å from the nearest part of the defect", "neighbours_in_r²SCAN": "4 C at 1.88 Å", "Bader_charge_in_r²SCAN_e": 2.75, "against": "the line of Si on the same kind of site in the perfect crystal", "shift_eV": {"r²SCAN": -0.05, "HSE06": -0.05, "PBEsol": -0.05}, "shift_from_the_mean_line_of_all_its_sites_eV": {"r²SCAN": -0.07, "HSE06": -0.07, "PBEsol": -0.07}, "agreement_between_methods": "The three methods agree that it's within 0.1 eV of zero. They span 0.00 eV.", "parts_in_r²SCAN_eV": {"initial_state": -0.06, "screening": 0.01}, "alignment_and_images_included_in_r²SCAN_eV": -0.07, "reference_sites_in_r²SCAN": [{"is_this_atom's": true, "share": 0.5, "neighbours": "4 C at 1.88 to 1.89 Å", "Bader_charge_e": 2.74, "shift_from_the_mean_eV": -0.02}, {"share": 0.5, "neighbours": "4 C at 1.89 to 1.90 Å", "Bader_charge_e": 2.73, "shift_from_the_mean_eV": 0.02}]}], "structure_in_r²SCAN": {"shape": "One C lies on a 4-fold site of Si, with 4 C at 1.67 to 1.68 Å. The site of Si that holds C is of kind 1 of 2, which has 4 C at 1.88 to 1.89 Å in the perfect crystal.", "largest_force_eV_per_Å": 0.02, "triplet_above_the_closed_shell_at_this_structure_and_k_point_eV": 2.99, "nearest_and_most_shifted_atoms": {"columns": "atom, x, y and z (Å from the defect's middle), Bader charge (e), and initial-state shift (eV; C 1s and Si 2p) from its own site in the perfect crystal, or for one of the defect's own atoms from its reference", "rows": ["C1 0.000 0.000 0.000 +0.09 +3.60", "C2 1.366 0.788 -0.562 -2.00 +0.79", "C3 -1.368 0.791 -0.561 -2.00 +0.80", "C4 0.000 -1.581 -0.561 -2.00 +0.80", "C5 -0.001 0.000 1.680 -2.02 +0.76", "Si6 3.025 -0.014 0.000 +2.71 +0.01", "Si7 1.521 -0.880 2.462 +2.70 -0.01", "Si8 1.501 2.627 0.000 +2.71 +0.01", "Si9 -3.026 -0.012 0.004 +2.71 +0.00", "Si10 -0.002 1.759 2.463 +2.70 +0.00", "Si11 -1.525 -2.616 0.003 +2.71 +0.01", "Si12 -1.524 -0.879 2.465 +2.70 -0.01", "Si13 -1.505 2.631 0.002 +2.71 +0.03", "Si14 1.525 -2.620 0.001 +2.71 +0.03", "Si15 -1.503 0.868 -2.492 +2.70 +0.01", "Si16 1.502 0.867 -2.493 +2.70 +0.01", "C17 -0.001 -0.001 -3.178 -2.74 -0.12", "C18 -3.061 3.531 -0.628 -2.71 +0.10", "C19 1.527 -4.419 -0.628 -2.71 +0.11", "Si20 -0.001 0.000 -5.054 +2.75 -0.06"]}, "primitive_cell_Å": ["3.0779 0.0000 0.0000", "-1.5390 2.6655 0.0000", "0.0000 0.0000 10.0772"], "supercell_matrix": [[0, 4, 0], [2, -1, -1], [-5, -2, 0]], "nearest_image_Å": 12.3}, "run_times": ["r²SCAN relaxation in VASP, with core levels and a triplet's single point (160 atoms): 326 s on 16 vCPUs (AMD EPYC).", "r²SCAN relaxation of the perfect cell in VASP, with core levels and Bader charges (160 atoms): 369 s on 16 vCPUs (AMD EPYC).", "r²SCAN single point in VASP, and its Bader charges in critic2, 2 runs (160 atoms): 163 to 228 s each on 16 vCPUs (AMD EPYC).", "r²SCAN single points without a core hole and with each, in VASP, from a semilocal warm-up, 3 runs (160 atoms): 379 to 752 s each on 16 vCPUs (AMD EPYC).", "HSE06 single point without a core hole, in VASP, from a semilocal warm-up, 2 runs (160 atoms): 592 to 651 s each on 16 vCPUs (AMD EPYC).", "HSE06 single point with a core hole, in VASP, from a semilocal warm-up, 6 runs (160 atoms): 397 to 755 s each on 16 vCPUs (AMD EPYC).", "PBEsol single points without a core hole and with each, in VASP, from a semilocal warm-up, 3 runs (160 atoms): 190 to 249 s each on 16 vCPUs (AMD EPYC).", "PBEsol single point without a core hole, in VASP, from a semilocal warm-up (160 atoms): 72 s on 16 vCPUs (AMD EPYC)."]}